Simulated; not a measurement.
{"formula": "TiSnS3", "space_group": "P2_1/m", "property": "relaxed structure and formation energy", "method": {"name": "r²SCAN+rVV10", "program": "dft", "known_error": "On layered crystals in our tests, it missed measured formation enthalpies by 0.08 eV per atom and volumes by 1.9% on average. Its competing phases and elements may have used any of our builds. Put on one zero, their energies agreed within 0.13 meV per atom in nine of ten, but about one magnetic run in fifty ended in another state."}, "notes": ["A learned potential took the relaxation's first steps, and DFT finished it. No distortion of lower symmetry was looked for, except any that an order of spins or orbitals brings, so the crystal may be unstable against one.", "The values with spin–orbit coupling rest on a further run, with no atom moved. All the others leave it out.", "The hull is built from a list of measured and predicted phases of these elements, in the same method. Most of those were relaxed by a learned potential and then loosely by DFT, which in a few left the potential's cell as it was.", "In our tests the cohesive energies of 22 transition metals missed by 0.4 eV per atom on average, and a compound carries its elements' errors in proportion.", "A label such as S1 counts that element's sites, in the structure's order."], "caution": "Some of these results are doubtful; see the notes after them.", "structure": {"cell": {"a": 6.897, "b": 3.567, "c": 8.724, "beta": 92.36}, "sites": [["Ti", "2e", 0.0659, 0.25, 0.1779], ["Sn", "2e", 0.4469, 0.25, 0.7931], ["S", "2e", 0.0768, 0.25, 0.6799], ["S", "2e", 0.3577, 0.25, 0.3448], ["S", "2e", 0.7889, 0.25, 0.9862]], "relaxed_in": "r²SCAN+rVV10", "before_relaxation": {"source": "a calculated one from the Alexandria database", "space_group": "P2_1/m", "cell": {"a": 6.935, "b": 3.595, "c": 9.264, "beta": 92.45}, "sites": [["Ti", "2e", 0.0681, 0.25, 0.1699], ["Sn", "2e", 0.4465, 0.25, 0.8051], ["S", "2e", 0.0745, 0.25, 0.6965], ["S", "2e", 0.3574, 0.25, 0.3272], ["S", "2e", 0.7889, 0.25, 0.9873]]}}, "values": {"formation_energy_eV_per_atom": -1.033, "energy_above_hull_meV_per_atom": 85, "cohesive_energy_eV_per_atom": 4.56, "band_gap_eV": 0.0, "states_at_fermi_level_per_eV_per_atom": 0.19, "unenhanced_sommerfeld_coefficient_mJ_per_K2_per_mol_of_atoms": 0.45, "density_g_per_cm3": 4.07, "volume_Å3_per_atom": 21.45, "magnetic_order": "none", "formation_energy_with_spin_orbit_eV_per_atom": -1.029, "band_gap_with_spin_orbit_eV": 0.0, "states_at_fermi_level_with_spin_orbit_per_eV_per_atom": 0.19, "dimensions_of_bonding": 2, "is_polar": false, "nearest_neighbours_Å": {"Ti–S": 2.41, "Sn–S": 2.56}, "neighbours": {"Ti": "6 S at 2.41 to 2.52 Å [TiS₆ octahedron, angles 86 to 96°]", "Sn": "6 S at 2.56 to 3.13 Å", "S1": "2 Ti at 2.41 Å (96° apart) and 1 Sn at 2.70 Å", "S2": "1 Ti at 2.43 Å and 2 Sn at 2.56 Å", "S3": "3 Ti (1 at 2.49 and 2 at 2.52 Å) and 3 Sn (1 at 2.84 and 2 at 3.13 Å)"}, "shortest_distances_of_other_pairs_Å": {"Ti–Ti": 3.57, "Sn–Sn": 3.57, "Ti–Sn": 3.8}, "lowest_mixture_of_other_formulas": [{"formula": "TiS2", "space_group": "P-3m1", "share_of_atoms": 0.6, "formation_energy_eV_per_atom": -1.515, "structure_is_from": "the Materials Project"}, {"formula": "SnS", "space_group": "Pnma", "share_of_atoms": 0.4, "formation_energy_eV_per_atom": -0.522, "structure_is_from": "the Materials Project"}], "energy_above_that_mixture_meV_per_atom": 85}, "notes_on_the_results": {"notes": ["The states at the Fermi level are averaged over about 0.1 eV. Its bands overlap so little that this average may be what gives it most of them, so they and the Sommerfeld coefficient are only rough.", "Through its 6 S, Ti shares edges with 4 Ti and 5 Sn, and corners with 3 Sn. Through its 6 S, Sn shares edges with 5 Ti and 4 Sn, and corners with 3 Ti.", "The strongest bonds, judged by their lengths, form layers, and the shortest contact between those is S–S at 3.57 Å.", "The formation energy is relative to ω-Ti (lower in r²SCAN+rVV10 than its usual form), grey Sn and orthorhombic S₈.", "Another structure of this formula, one built by analogy with a form of HfSnS₃, in space group Pnma, lies 85 meV per atom below the crystal. That structure has a formation energy of −1.118 eV per atom and 21.5 Å³ per atom, and is listed with 20 atoms in its primitive cell. On its own mesh of k-points, that structure's gap is 0.5 eV in r²SCAN+rVV10 (a full calculation, which looks between those k-points, may find it up to 1 eV narrower, or closed).", "No lower state came from starting with parallel spins.", "It has no gap, as the valence and conduction bands overlap, by at least 0.20 eV.", "With spin–orbit coupling it has no gap, as the valence and conduction bands overlap by at least 0.20 eV. Without it there is none, as they overlap by at least 0.20 eV. The two overlaps come from different k-points, so a change in them needn't all be the coupling's.", "Its bands, in r²SCAN+rVV10, touch or overlap only slightly, and that functional can close a real gap."]}, "run_times": {"relaxation_and_ground_state": ["The learned potential PET-MAD, first guess at the structure, which DFT may not use (10 atoms): 15 s on 4 vCPUs (AMD EPYC).", "r²SCAN+rVV10 single point, 2 runs (10 atoms): 10 s (144 k-points, light settings) and 14 s (40 k-points, spin-polarised) on 4 vCPUs (AMD EPYC).", "r²SCAN+rVV10 single point, 2 runs (10 atoms, 144 k-points, spin-polarised, light settings): 8 s each on 16 vCPUs (AMD EPYC).", "r²SCAN+rVV10 relaxation, 2 runs (10 atoms): 14 s (400 k-points, 3 steps) and 18 s (168 k-points, 10 steps) on 16 vCPUs (AMD EPYC).", "r²SCAN+rVV10 single point with band energies, 3 runs (10 atoms, 216 k-points): from 6 s (bands at 15 k-points) to 13 s (bands at 297 k-points) on 16 vCPUs (AMD EPYC), summing to 27 s.", "r²SCAN+rVV10 single point with density of states (10 atoms, 96 k-points, 768-point k-mesh for the density of states): 12 s on 16 vCPUs (AMD EPYC).", "r²SCAN+rVV10+SOC single point with density of states (10 atoms, 96 k-points, 768-point k-mesh for the density of states): 30 s on 16 vCPUs (AMD EPYC).", "r²SCAN+rVV10+SOC single point with band energies (10 atoms, 96 k-points, bands at 15 k-points): 10 s on 16 vCPUs (AMD EPYC).", "Together these used 36 vCPU-minutes."]}}